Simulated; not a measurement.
{"formula": "Y3O4Cl", "space_group": "Cmcm", "property": "large polarons", "method": {"name": "r²SCAN, by Fröhlich's model and Feynman's solution of it, from the band masses, the Born charges and the vibrations at Γ", "program": "dft", "known_error": "In our tests on six simple semiconductors and halides, the electrons' coupling lay within 20% of the value that follows from measurements in five (listed by Devreese, arXiv:cond-mat/0004497) and was half of it in CuCl (whose measured phonon we took from memory), and holes, edges of d or f bands and compounds of Pb, Bi or Po weren't tested."}, "notes": ["Masses are in electron masses, at the polar phonons' energy from each band edge, and α is the Fröhlich coupling. The model leaves out short-range forces, which can trap a carrier whatever its α.", "The remaining notes are on the crystal's structure and ground state.", "The gap in r²SCAN is typically 20 to 30% too narrow, by our tests."], "caution": "Some of these results are doubtful; see the notes after them.", "structure": {"cell": {"a": 4.025, "b": 11.62, "c": 11.602}, "sites": [["Y", "4c", 0, 0.3763, 0.25], ["Y", "8f", 0, 0.3204, 0.6013], ["O", "4c", 0, 0.5611, 0.25], ["O", "4c", 0, 0.8022, 0.25], ["O", "8f", 0, 0.267, 0.0886], ["Cl", "4a", 0, 0, 0]], "relaxed_in": "r²SCAN", "starting_structure": "a calculated one from the Materials Cloud three-dimensional crystals database, as copied in the data set Massive Atomic Diversity"}, "values": {"electron_frohlich_coupling": 3.06, "electron_polaron_binding_meV": 138, "electron_polaron_mass_m_e": 1.0, "hole_frohlich_coupling": 5.94, "hole_polaron_binding_meV": null, "hole_polaron_mass_m_e": null, "mean_longitudinal_polar_phonon_meV": 43}, "ground_state": {"method": "r²SCAN", "program": "dft", "energy_above_hull_meV_per_atom": 13, "magnetic_order": "none"}, "notes_on_the_results": {"notes": ["ε∞ is 3.57 and ε₀ is 17.1, and 1/ε∞ − 1/ε₀, as a mean over directions, is 0.218. The longitudinal polar modes that screen most lie between 9 and 79 meV. One mean stands for them only roughly.", "Electrons, at Γ: the conductivity mass is 0.52, and α uses ⟨√m⟩² = 0.53. Summed over the polar modes, α is 3.06, and with a mean phonon of 43 meV the length √(ħ/2mω) is 12.9 Å. The polaron is bound by 138 meV, and its mass is 1.0.", "Holes, at Γ: the conductivity mass is 1.9, and α uses ⟨√m⟩² = 2.0. Summed over the polar modes, α is 5.94, and with a mean phonon of 43 meV the length √(ħ/2mω) is 6.6 Å. The polaron is bound by 287 meV, and its mass is 18. By direction and band, the masses run from about 1.2 to 3.7 or more, so one mass stands for them only roughly. The polaron's binding and mass count as no value, since so strongly coupled a carrier may well trap itself and hop, which a large polaron's model doesn't describe."]}, "run_times": {"this_property": ["r²SCAN DFPT Γ-point phonons, permittivity and Born charges with their ground state (16 atoms, 40 k-points, further k-points of its own for the field's response): 2.9 min on 4 vCPUs (Intel Xeon Platinum 8124M).", "r²SCAN single point with band energies (16 atoms, 40 k-points, bands at 56 k-points): 5 s on 16 vCPUs (AMD EPYC).", "Together these used 13 vCPU-minutes."]}}